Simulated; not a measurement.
{"formula": "La3Os2O10", "space_group": "C2/m", "property": "surface energy and band edges", "of": {"face": "(1 1 1)", "terminations": ["half a plane of O, with O at 0.27 Å, O at 0.52 Å, La at 1.05 Å, OsO at 1.22 Å, O at 1.37 Å and O at 1.56 Å beneath it as cut", "half a plane of O, with O at 0.27 Å, La at 0.77 Å, OsO at 0.98 Å, O at 1.11 Å and O at 1.35 Å beneath it as cut"]}, "method": {"name": "r²SCAN on a slab, with HSE06 for the band edges that are marked so", "program": "dft", "known_error": "Magnets with a gap are untested, and on ten faces of other crystals ionisation energies were on average 0.8 eV too low in r²SCAN and 0.4 eV off in HSE06, and up to 1.7 and 1.1 too low."}, "notes": ["The slab was started in the crystal's magnetic order, and no other was tried at the face.", "The band edges given are the crystal's own.", "The surface stress is rough: in our test on one face of a metal, it went from 0.8 to 1.9 N/m with the mesh and the thickness.", "The moments are sizes, for each element's outermost atoms, however deep those lie. Each is within a sphere whose radius is about 0.4 of its atom's shortest bond, so a change in that bond at the face changes the value by that alone.", "The cut leaves half of one plane on each side, and a face that ends in a whole plane can have very different values.", "The cut breaks 17.0 La–O (2.45 to 3.16 Å), 3.6 Os–O (2.00 Å) and 1.8 Os–Os (2.44 Å) bonds per nm², besides 3.6 La–O (3.24 Å) contacts, for the two new faces together.", "The slab's two sides differ, so its energy and stress are their means, and any pair of numbers is in the order of the terminations.", "The slab's atoms weren't shaken in DFT, so any distortion that orders the orbitals at the face may have been missed. In our tests with a U on six faces whose ions have a choice of orbitals, shaking lowered two surface energies, by 12 and 23%.", "The slab is bare and stoichiometric. A learned potential (PET-OMat) chose its cut and starting positions, from which r²SCAN relaxed it, with its middle held. A reconstruction may have been missed.", "The values leave out spin–orbit coupling.", "The remaining notes are on the crystal's structure and ground state.", "The magnetic orders were compared without spin–orbit coupling, which is strong on Os, and can change which is lowest.", "r²SCAN can choose the wrong magnetic order, or give one to a crystal that really has none."], "caution": "Some of these results are doubtful; see the notes after them.", "structure": {"cell": {"a": 7.908, "b": 7.972, "c": 6.967, "beta": 115.77}, "sites": [["La", "2a", 0, 0, 0], ["La", "4h", 0, 0.2576, 0.5], ["Os", "4i", 0.3674, 0, 0.8232], ["O", "4i", 0.0974, 0, 0.7174], ["O", "4i", 0.3255, 0, 0.5258], ["O", "4i", 0.3587, 0, 0.1033], ["O", "8j", 0.1383, 0.263, 0.2113]], "relaxed_in": "r²SCAN", "starting_structure": "a measured one from the Crystallography Open Database", "slab": {"atoms": 150, "thickness_A": 17.6, "surface_cell": {"a": 10.2, "b": 11.23, "gamma": 78.2}}}, "values": {"mean_surface_energy_J_per_m2": 0.84, "ionisation_energy_eV": [5.18, 5.0], "electron_affinity_eV": [4.88, 4.71], "ionisation_energy_hse06_eV": [5.78, 5.84], "electron_affinity_hse06_eV": [4.57, 4.64], "work_function_eV": [5.1, 4.93], "mean_tensile_surface_stress_averaged_over_directions_N_per_m": 0.5, "outer_atoms_move_out_from_slab_middle_A": [{"O": -0.32}, {"O": 0.06}], "moment_within_spheres_of_topmost_atoms_μB": [{"Os": 0.32}, {"Os": 0.1}], "their_moment_within_spheres_in_the_crystal_μB": [{"Os": 0.27}, {"Os": 0.67}]}, "ground_state": {"method": "r²SCAN", "program": "dft", "energy_above_hull_meV_per_atom": 0, "magnetic_order": "antiferromagnetic"}, "notes_on_the_results": {"notes": ["Relaxing moves O atoms by up to 1.9 Å, so the values are of a face that has rearranged, and may no longer end as it was cut.", "The slab has next to no gap. That may be because its faces have states of their own or charge passes between them, but also because its d or f electrons have filled other orbitals than in the crystal, so all its values are doubtful.", "HSE06 was run on a mesh that is coarse for a slab with no gap, so its band edges are less sure.", "Another cut of this face, which the learned potential puts about as low or lower, wasn't calculated to the end or failed a check.", "The remaining notes are on the crystal's structure and ground state.", "In its magnetic order, a distortion shifts atoms by up to 0.03 Å, which is averaged out in the structure that is given.", "Without a U, the gap in r²SCAN of a compound with moments on an open d shell can be several times too narrow."]}, "run_times": {"this_property": ["The learned potential PET-OMat, first guess at the structure, which DFT may not use (30 atoms): 15 s on 4 vCPUs (AMD EPYC).", "The learned potential PET-OMat, screening and relaxations of candidate slabs, 4 runs: from 2.1 min (at most 96 atoms, 1 face) to 8.5 min (at most 96 atoms, 8 faces) on 16 vCPUs (AMD EPYC), summing to 21 min.", "r²SCAN single point, 28 runs (spin-polarised): from 26 s (30 atoms, 12 k-points, cell with vacuum) to 15 min (90 atoms, 30 k-points, cell with vacuum) on 16 vCPUs (AMD EPYC), summing to 2.4 h.", "r²SCAN single point, 7 runs (spin-polarised): from 4.9 min (60 atoms, 350 k-points) to 25 min (150 atoms, 30 k-points, cell with vacuum) on 32 vCPUs (AMD EPYC), summing to 1.7 h.", "r²SCAN relaxation in a fixed cell, 12 runs (spin-polarised, cell with vacuum): from 73 s (30 atoms, 16 k-points, 7 steps) to 27 min (150 atoms, 6 k-points, 15 steps) on 16 vCPUs (AMD EPYC), summing to 1.8 h.", "r²SCAN relaxation in a fixed cell, 3 runs (spin-polarised, cell with vacuum): from 7.7 min (120 atoms, 21 k-points, 7 steps) to 20 min (150 atoms, 16 k-points, 11 steps) on 32 vCPUs (AMD EPYC), summing to 46 min.", "r²SCAN single point with band energies, 3 runs (spin-polarised, cell with vacuum): from 12 min (120 atoms, 50 k-points, bands at 22 k-points) to 23 min (150 atoms, 30 k-points, bands at 14 k-points) on 32 vCPUs (AMD EPYC), summing to 56 min.", "r²SCAN single point with band energies, 2 runs (30 atoms, bands at 1 k-point, spin-polarised): 15 s (18 k-points) and 33 s (60 k-points) on 16 vCPUs (AMD EPYC).", "HSE06 single point with band energies (30 atoms, 18 k-points, bands at 5 k-points, spin-polarised): 93 s on 16 vCPUs (AMD EPYC).", "HSE06 single point, 5 runs (spin-polarised, cell with vacuum): from 3.7 min (30 atoms, 12 k-points) to 20 min (90 atoms, 4 k-points) on 16 vCPUs (AMD EPYC), summing to 59 min.", "Together these used 198 vCPU-hours.", "These runs were for 6 cuts of its faces together."]}}